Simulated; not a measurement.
{"reaction": "[Ru(H₂O)₆]²⁺ + Br⁻ ⇌ [RuBr(H₂O)₅]⁺ + H₂O", "what": "Binding of Br⁻, to give Ru(II) with 1 × bromide, at a net charge of +1", "ligand": {"name": "bromide", "as_a_neutral_molecule": "HBr", "SMILES_without_its_movable_protons,_and_with_its_donors_numbered": "[Br-:1]"}, "about": "An equilibrium in water at 25 °C and infinite dilution, of the sort that decides what wet etches, cleans and polishes dissolve and keep in solution. A complex here has one central atom, and is given in its lowest form found, with whatever number of bound waters that has. Ions and ligands are crossed to fill series, so many of these species would really precipitate, polymerise or react further, or form too slowly to be seen, and none of that is considered.", "series": ["Binding of Br⁻, to give M(II) with 1 × bromide, at a net charge of +1", "Binding of L, with a charge of −1, to give Ru(II) with 1 × L, at a net charge of +1", "Binding of Br⁻, to give Ru(II) with n × bromide, at a net charge of +2 − n"], "method": {"solvent": "There are two models of the water, both inside a continuum. The fuller one gives each solute 12 explicit outer waters, beyond any that are bound to its centre. The other has no outer waters. The continuum has no hydrogen bonds, and hydrates small or highly charged ions too weakly, so without outer waters a reaction that neutralises charge is often too favourable by many powers of ten.", "structures": "The learned potential OrbMol-v2, with a cheap continuum and corrections from DFT, searched the number of bound waters, the donors, the protons' places, the shape and the conformation. The lowest forms were then relaxed in B3LYP-D4 by PySCF, in C-PCM water with SMD's radii, with def2-SVP on H to F, def2-TZVP on heavier atoms (less the main groups' f functions), and diffuse functions on N, chalcogens and halogens. They were ranked by their free energy in ωB97M-V, the main method, less 8 kJ/mol for each bound water, which is our estimate of its gain from outer waters. The lowest was given outer waters, as were any close second and any likely form with one or two more bound waters, which may last only among outer ones. The lowest of those was then taken, by that method and the potential's vibrations, or by DFT's own where those were in doubt. It's used in every method. The model with no outer waters uses the form from which that cluster was begun, which needn't be its own lowest. Except under its clusters, a species is described below as it is with no outer waters.", "outer_waters": "The learned potential searched about 250 arrangements of the outer waters on that form, and B3LYP-D4 relaxed the whole of the likeliest cluster in which the solute keeps its protons and ligands. Its vibrations are from one-sided differences of DFT's forces, less the potential's estimate of their anharmonic error. A solute X has the chemical potential of X(H₂O)₁₂, less that of (H₂O)₁₂ at a twelfth of the liquid's concentration. One minimum so stands for the liquid's many arrangements. Bound waters may come off as it relaxes, which leaves more than 12 outer ones, and those further ones are subtracted at water's own chemical potential. The solute's conformation isn't searched again among the waters, so it may keep an inner hydrogen bond that they would really open. A free ligand, or an ion with only water's ligands, usually has the mean of two or three independent searches. Any CCSD(T) value with outer waters is ωB97M-V's, plus what CCSD(T) changes in the reaction without them, in which each proton is for this counted as H₃O⁺ less H₂O. There is none if a species has another form among the waters.", "free_energies": "All methods share the terms for nuclear motion: a rigid rotor with B3LYP-D4's unscaled harmonic vibrations, from differences of its forces, with Grimme's free-rotor entropy for modes under about 100 cm⁻¹. Small imaginary wavenumbers, which waters' nearly free turns often give, count as real. The terms include the spin's multiplicity and the symmetry number, which for a complex and its clusters is that of its donors on the nearest ideal polyhedron, halved if it's chiral and its ligand isn't. A linear complex has the whole molecule's, if that is larger. Other forms, conformers and orbital degeneracy aren't counted. Solutes are at 1 mol/L, and water is the pure liquid.", "energies": "Final energies are single points by PySCF, in the def2-TZVPD basis with density fitting, in SMD's continuum of water at 25 °C, with SMD18's radii for Br and I and at least 2 Å for each metal. Elements past Kr have def2's scalar-relativistic core potentials, and there is no other relativity, no spin–orbit coupling and no counterpoise correction. The second continuum is C-PCM, with 1.2 times the van der Waals radii (1.32 Å for H, and at least 2.4 Å for metals) and no surface tensions. The values in a vacuum are on the same structures. There most ions with two or more negative charges don't bind their last electrons, which only the basis holds in. CCSD(T) is a composite estimate of its basis limit in a vacuum, with ωB97M-V's solvation energy added: Hartree–Fock in quadruple zeta, MP2's correlation extrapolated from triple and quadruple zeta (both by PySCF), and Psi4's DLPNO-CCSD(T) less its local MP2 in triple zeta, with its normal cut-offs, but for a tight one on pairs and looser ones on triples. The bases are jun-cc-pV(n+d)Z for H, B to F and Al to Cl, cc-pwCVnZ for the d block, and aug-cc-pwCVnZ less its highest diffuse shell for the heavier p block, with core potentials from Cu on. The d block's outer cores and the heavier p block's d shells are correlated, and other cores are frozen. On 14 small reactions of ours, the local approximation was 0.014 eV (0.6% of their mean size) from canonical CCSD(T) on average, and at most 0.04 eV (3%), and bound every complex a little too weakly.", "water": "With outer waters, a water molecule's chemical potential is the step from (H₂O)₁₂ to (H₂O)₁₃, by the means of about 16 searches of each. Without them, it's that of one molecule in the continuum, at 55.34 mol/L.", "properties": "Charges, spins and Wiberg's bond orders are of ωB97M-V's orbitals in SMD, in intrinsic atomic orbitals that are built on the free atoms' Hartree–Fock orbitals. The frontier levels are that calculation's too, where the lowest empty one is often a diffuse state, and the dipole is about the centre of mass.", "tests": "Of 464 species that were searched again with twice the starts, 13 came out over 14 kJ/mol lower with outer waters, which is 2.5 powers of ten in a constant, and 13 as much higher. The largest fall was 25 kJ/mol. Of 925 searches of outer waters on ions that had several, 1 ended over 25 kJ/mol above their middle one, or the lower of two. Such a stray is left out, but wouldn't be noticed in a complex with a ligand, which nearly always has only one. In 189 reactions with no outer waters, ωB97M-V/def2-QZVPPD was 2.9 kJ/mol from the main method on average (4.2% of their free energies' mean size). In 189 reactions with no outer waters, ωB97M-V by Psi4 was 0.9 kJ/mol from the main method on average (1.3% of their free energies' mean size).", "runs": "The runs below include those on rival forms, whose warnings needn't apply to the forms that are used."}, "doubts": ["Some of these results are doubtful; see the notes after them."], "results": [{"model": "with 12 outer waters", "equation": "[Ru(H₂O)₆]²⁺ + Br⁻ ⇌ [RuBr(H₂O)₅]⁺ + H₂O", "known_error": "Against 553 binding constants that were measured, or follow from measured constants, ωB97M-V's values with 12 outer waters were 2.5 powers of ten off on average (50% of their mean size), with a mean error of +1.8. The other methods' average misses were: PBE0-D3(BJ) 3.3, r²SCAN-D4 2.9, CCSD(T) 2.5 (on 131). Between like-charged cases that differ only in the ion or the ligand, the 2741 changes were off by 67% of their measured mean size, and 92% of the 1754 of a power of ten or more had the right sign. Within one oxidation state, the 2708 changes were off by 67% of their measured mean size, and 92% of the 1736 of a power of ten or more had the right sign. The check of ωB97M-V, whose marks were 2 powers of ten, 50% and 85%, was missed. For the 270 with a ligand that we class, like this one, as binding by one donor, the mean error was +0.3, with a standard deviation of 1.9. For the 137 with this case's charges, the mean error was +1.3, with a standard deviation of 2.0. For the 9 with this ligand, the mean error was −0.7, with a standard deviation of 1.3. Too few have this ion to give an error for those.", "scatter": "Independent searches of one solute's outer waters scatter by about 6 kJ/mol, which here is a standard deviation of about 1.3 in the value.", "log₁₀ K of binding": {"ωB97M-V": 0.7, "PBE0-D3(BJ)": 1.9, "r²SCAN-D4": 1.5, "CCSD(T)": 2.2}, "agreement": "The 4 methods agree in sign, and span 1.5. They share the structures and the model of the water, whose errors aren't in that spread."}, {"model": "with no outer waters", "equation": "[Ru(H₂O)₆]²⁺ + Br⁻ ⇌ [RuBr(H₂O)₅]⁺ + H₂O", "known_error": "Against 553 binding constants that were measured, or follow from measured constants, ωB97M-V's values with no outer waters were 9.3 powers of ten off on average (185% of their mean size), with a mean error of +9.3. The other methods' average misses were: PBE0-D3(BJ) 10.0, r²SCAN-D4 10.1, LC-ωPBE-D3(BJ) 10.4, CCSD(T) 9.1 (on 188). Between like-charged cases that differ only in the ion or the ligand, the 2741 changes were off by 121% of their measured mean size, and 93% of the 1754 of a power of ten or more had the right sign. Within one oxidation state, the 2708 changes were off by 120% of their measured mean size, and 93% of the 1736 of a power of ten or more had the right sign. The check of ωB97M-V, whose marks were 2 powers of ten, 50% and 85%, was missed. For the 270 with a ligand that we class, like this one, as binding by one donor, the mean error was +6.9, with a standard deviation of 5.1. For the 137 with this case's charges, the mean error was +7.7, with a standard deviation of 4.2. For the 9 with this ligand, the mean error was +8.0, with a standard deviation of 1.6. Too few have this ion to give an error for those.", "log₁₀ K of binding": {"ωB97M-V": 8.3, "PBE0-D3(BJ)": 9.5, "r²SCAN-D4": 9.6, "LC-ωPBE-D3(BJ)": 9.0, "CCSD(T)": 9.8}, "agreement": "The 5 methods agree in sign, and span 1.5, or 18% of ωB97M-V's value. They share the structures and the model of the water, whose errors aren't in that spread.", "in_another_continuum": {"ωB97M-V in C-PCM": 7.1}}], "free_energy's_parts_kJ_per_mol": {"ωB97M-V energy in a vacuum": -821.9, "ωB97M-V SMD solvation": 784.9, "B3LYP-D4 nuclear motion, with spin and symmetry": -10.4, "total with no outer waters": -47.3, "ωB97M-V change to the model with outer waters": 43.3, "total with 12 outer waters": -4.0}, "species": [{"species": "[Ru(H₂O)₆]²⁺", "spin": "singlet", "spins_tried": ["singlet"], "coordination_number": 6, "shape": "octahedral", "bonds_to_the_centre": [{"donor": "H₂O", "B3LYP-D4_lengths_Å": [2.135, 2.136, 2.136, 2.136, 2.136, 2.136], "ωB97M-V_bond_orders": [0.29, 0.29, 0.29, 0.29, 0.29, 0.29]}], "ωB97M-V_charges_e": {"Ru": 0.95, "H₂O, on average": 0.18}, "most_positive_proton": {"on": "O", "ωB97M-V_charge_e": 0.436, "B3LYP-D4_bond_length_Å": 0.972}, "ωB97M-V_levels_eV": {"highest filled": -8.436, "lowest empty": 0.302}, "ωB97M-V_dipole_D": 0.05, "ωB97M-V_SMD_solvation_energy_kJ_per_mol": -910.0, "CCSD_T1_diagnostic": 0.0131, "B3LYP-D4_zero_point_energy_kJ_per_mol": 397.6, "B3LYP-D4_symmetric_stretch_of_the_bonds_to_the_centre_cm⁻¹": 395, "symmetry_number": 24, "searched": {"relaxations by the learned potential": 264, "constitutions ranked by DFT": 4, "forms that DFT began to relax": 5}, "its_clusters_with_outer_waters": [{"hydrogen_bonds_given_to_the_outer_waters": 12, "hydrogen_bonds_taken_from_them": 4, "ωB97M-V_charge_on_them_e": 0.64, "B3LYP-D4_bonds_to_the_centre_Å": {"H₂O": [2.15, 2.151, 2.154, 2.156, 2.156, 2.159]}, "ωB97M-V_chemical_potential_less_that_with_no_outer_waters_kJ_per_mol": -32.8}, {"hydrogen_bonds_given_to_the_outer_waters": 12, "hydrogen_bonds_taken_from_them": 5, "ωB97M-V_charge_on_them_e": 0.59, "B3LYP-D4_bonds_to_the_centre_Å": {"H₂O": [2.145, 2.152, 2.152, 2.159, 2.161, 2.165]}, "ωB97M-V_chemical_potential_less_that_with_no_outer_waters_kJ_per_mol": -34.3}, {"hydrogen_bonds_given_to_the_outer_waters": 12, "hydrogen_bonds_taken_from_them": 5, "ωB97M-V_charge_on_them_e": 0.61, "B3LYP-D4_bonds_to_the_centre_Å": {"H₂O": [2.147, 2.152, 2.154, 2.155, 2.155, 2.16]}, "ωB97M-V_chemical_potential_less_that_with_no_outer_waters_kJ_per_mol": -34.3}]}, {"species": "Br⁻", "spin": "singlet", "ωB97M-V_most_negative_donor's_charge_e": -1.0, "ωB97M-V_levels_eV": {"highest filled": -8.432, "lowest empty": 1.622}, "ωB97M-V_dipole_D": 0.0, "ωB97M-V_SMD_solvation_energy_kJ_per_mol": -253.0, "CCSD_T1_diagnostic": 0.0053, "B3LYP-D4_zero_point_energy_kJ_per_mol": 0.0, "symmetry_number": 1, "its_clusters_with_outer_waters": [{"hydrogen_bonds_given_to_the_outer_waters": 0, "hydrogen_bonds_taken_from_them": 4, "ωB97M-V_charge_on_them_e": -0.25, "ωB97M-V_chemical_potential_less_that_with_no_outer_waters_kJ_per_mol": -22.8}, {"hydrogen_bonds_given_to_the_outer_waters": 0, "hydrogen_bonds_taken_from_them": 5, "ωB97M-V_charge_on_them_e": -0.27, "ωB97M-V_chemical_potential_less_that_with_no_outer_waters_kJ_per_mol": -19.4}, {"hydrogen_bonds_given_to_the_outer_waters": 0, "hydrogen_bonds_taken_from_them": 4, "ωB97M-V_charge_on_them_e": -0.24, "ωB97M-V_chemical_potential_less_that_with_no_outer_waters_kJ_per_mol": -23.0}]}, {"species": "[RuBr(H₂O)₅]⁺", "spin": "singlet", "spins_tried": ["singlet"], "coordination_number": 6, "shape": "octahedral", "opposite_each_other": ["Br and H₂O", "H₂O and H₂O", "H₂O and H₂O"], "bonds_to_the_centre": [{"donor": "Br", "B3LYP-D4_lengths_Å": [2.55], "ωB97M-V_bond_orders": [0.48]}, {"donor": "H₂O", "B3LYP-D4_lengths_Å": [2.14, 2.141, 2.143, 2.144, 2.172], "ωB97M-V_bond_orders": [0.29, 0.29, 0.29, 0.29, 0.25]}], "ωB97M-V_charges_e": {"Ru": 0.84, "Br": -0.65, "H₂O, on average": 0.16}, "most_positive_proton": {"on": "O", "ωB97M-V_charge_e": 0.435, "B3LYP-D4_bond_length_Å": 0.972}, "ωB97M-V_levels_eV": {"highest filled": -8.023, "lowest empty": 0.388}, "ωB97M-V_dipole_D": 12.17, "ωB97M-V_SMD_solvation_energy_kJ_per_mol": -347.3, "CCSD_T1_diagnostic": 0.0136, "B3LYP-D4_zero_point_energy_kJ_per_mol": 332.7, "symmetry_number": 4, "searched": {"relaxations by the learned potential": 132, "constitutions ranked by DFT": 2, "forms that DFT began to relax": 6}, "B3LYP-D4_harmonic_wavenumbers_cm⁻¹": "28i 63 76 90 103 115 123 135 136 142 160 169 175 179 224 354 373 382 383 384 534 558 567 576 590 652 665 674 703 724 1593 1595 1596 1601 1603 3716 3719 3721 3724 3737 3789 3790 3791 3796 3806", "B3LYP-D4_atoms_Å": "Ru 0.000 0.000 0.000; Br 0.638 -1.729 -1.763; O 1.815 1.082 -0.358; O 1.002 -1.138 1.512; O -1.866 -0.989 0.341; O -0.958 1.232 -1.470; O -0.581 1.447 1.512; H 0.425 -1.409 2.246; H -1.927 1.219 -1.393; H -0.667 2.349 1.162; H 2.345 0.665 -1.059; H -2.079 -1.112 1.282; H 2.402 1.106 0.417; H -1.884 -1.883 -0.042; H 1.359 -1.968 1.152; H 0.055 1.522 2.243; H -0.776 0.920 -2.373", "its_clusters_with_outer_waters": [{"hydrogen_bonds_given_to_the_outer_waters": 10, "hydrogen_bonds_taken_from_them": 7, "ωB97M-V_charge_on_them_e": 0.36, "B3LYP-D4_bonds_to_the_centre_Å": {"Br": [2.599], "H₂O": [2.149, 2.154, 2.156, 2.16, 2.171]}, "ωB97M-V_chemical_potential_less_that_with_no_outer_waters_kJ_per_mol": -21.3}], "the_first_cluster's_B3LYP-D4_atoms_Å": "Ru 0.000 0.000 0.000; Br 0.539 -2.030 -1.530; O 1.953 0.881 -0.226; O 0.609 -1.020 1.804; O -2.004 -0.780 0.160; O -0.657 1.167 -1.681; O -0.518 1.645 1.318; H -0.152 -1.380 2.328; H -1.427 0.741 -2.131; H -0.574 2.502 0.815; H 2.437 0.516 -1.004; H -2.471 -0.361 0.921; H 2.595 0.824 0.541; H -1.990 -1.752 0.365; H 1.223 -1.780 1.648; H 0.162 1.744 2.025; H 0.038 1.352 -2.369; O 1.318 1.916 -3.369; H 1.985 1.208 -3.245; H 1.612 2.621 -2.753; O -2.720 0.509 2.443; H -1.998 1.124 2.168; H -3.489 1.053 2.668; O 1.380 1.160 3.246; H 1.160 1.158 4.190; H 1.151 0.261 2.908; O 2.301 -3.001 1.059; H 1.948 -2.961 0.144; H 2.143 -3.909 1.363; O 4.647 -1.695 1.748; H 4.940 -2.061 2.597; H 3.856 -2.226 1.500; O -0.755 3.661 -0.433; H 0.193 3.848 -0.616; H -0.932 2.901 -1.030; O 3.709 0.888 1.766; H 4.053 -0.034 1.854; H 3.066 1.010 2.495; O -2.878 -0.224 -2.386; H -2.767 -0.505 -1.448; H -3.687 0.311 -2.399; O -1.866 -3.360 0.954; H -0.986 -3.643 0.657; H -1.733 -3.041 1.874; O 1.930 3.498 -1.102; H 2.013 2.611 -0.675; H 2.736 3.984 -0.872; O 3.003 -0.162 -2.534; H 2.462 -0.977 -2.463; H 3.919 -0.452 -2.667; O -1.537 -1.833 3.251; H -2.069 -1.009 3.152; H -1.419 -1.973 4.203"}], "notes_on_the_results": {"doubts": ["[Ru(H₂O)₆]²⁺: In a cluster with outer waters: It has an imaginary wavenumber of 140i cm⁻¹, which was counted as real, so it may not be a minimum."]}, "run_times": ["a search by a learned potential (OrbMol-v2, with a cheap continuum), with single points by B3LYP-D4 in C-PCM water in PySCF, 2 runs (3 to 19 atoms): 18 to 139 s each on 8 vCPUs (AMD EPYC).", "relaxation of the likeliest forms by B3LYP-D4 in C-PCM water, in PySCF, 2 runs (17 to 19 atoms): 277 to 370 s each on 8 vCPUs (AMD EPYC).", "a search by a learned potential (OrbMol-v2, with a cheap continuum), with single points and forces by B3LYP-D4 in C-PCM water in PySCF, 2 runs (17 to 19 atoms): 137 to 185 s each on 8 vCPUs (AMD EPYC).", "relaxation of the likeliest forms by B3LYP-D4 in C-PCM water, in PySCF (3 atoms): 17 s on 4 vCPUs (AMD EPYC).", "vibrations by B3LYP-D4 in C-PCM water, in PySCF (3 atoms): 5 s on 4 vCPUs (AMD EPYC).", "def2-TZVPD single points in PySCF, in four functionals in SMD water, and in ωB97M-V also in C-PCM and a vacuum, 9 runs (1 to 19 atoms): 11 to 585 s each on 4 vCPUs (AMD EPYC, Intel Xeon).", "vibrations by B3LYP-D4 in C-PCM water, in PySCF, 2 runs (17 to 19 atoms): 309 to 353 s each on 16 vCPUs (Intel Xeon).", "a search of outer waters by a learned potential (OrbMol-v2, with a cheap continuum), 7 runs (37 to 55 atoms): 426 to 1,530 s each on 32 vCPUs (AMD EPYC).", "relaxation with outer waters by B3LYP-D4 in C-PCM water, in PySCF, 7 runs (37 to 55 atoms): 309 to 1,185 s each on 16 vCPUs (AMD EPYC).", "vibrations with outer waters by B3LYP-D4 in C-PCM water, in PySCF, 11 runs (37 to 55 atoms): 790 to 3,015 s each on 32 vCPUs (AMD EPYC, Intel Xeon).", "def2-TZVPD single points in PySCF, in three functionals in SMD water, 4 runs (53 to 55 atoms): 949 to 1,198 s each on 16 vCPUs (AMD EPYC, Intel Xeon).", "single point by B3LYP-D4 in C-PCM water, in PySCF (1 atoms): 13 s on 4 vCPUs (AMD EPYC).", "def2-TZVPD single points in PySCF, in three functionals in SMD water, 3 runs (37 atoms): 606 to 923 s each on 8 vCPUs (AMD EPYC)."]}